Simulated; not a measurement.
{"formula": "AgPbPuO5", "space_group": "C2/c", "property": "orbital make-up of the electronic states", "method": {"name": "r²SCAN+U (U = 1 eV on Pu), with Löwdin's projections of the states", "program": "dft", "known_error": "We haven't tested it with a U on an f shell, and without a U another choice of orbitals often changes a share by 10 to 60% of itself, and typically moves a centre by 0.1 eV, or by 0.3 for an early metal's d and 0.7 for a metal's p."}, "notes": ["The DFT code projects the states on free atoms' orbitals, made orthogonal by Löwdin's method, and our own script averages over energy, so counts and shares are approximate.", "A shell's centre is the mean energy of the middle 80% of its filled states, over all its element's atoms, and its marks are the means around their 10% and 90% points. Its count includes its share of the bonds, so a formally empty shell has one too.", "What a shell has below the lowest energy that is counted, as in the 2s bands of N, O and F, is left out, so its count can be short.", "Energies are from the valence-band top, and states are counted down to −12 eV, or −17 for Pb 6s. A shell may have gaps between its marks, so its centre is a mean and needn't be a level. Weight in a distant band can pull a mark far out, and the centre too.", "The U lowers the filled states of the shell that it acts on and raises the empty ones, so these figures depend on its size.", "In reality the 5f states of Pu are much changed by spin–orbit coupling and by correlation, which are left out, so their figures are only a rough guide.", "The shares of the highest filled and the lowest empty state are means over any states that are degenerate with them. Those within 0.3 eV can differ, since a flatter band nearby can outweigh that state.", "The rest of the states lies in shells that aren't named, such as most elements' outer s, or in no orbital, as between the atoms. Most metals' empty p shells aren't projected on, so their neighbours' counts and shares take in part of that weight.", "The d shell of Pu is wide enough to take in part of the neighbours' states, so its weight in the filled states can be too high.", "These states are calculated without spin–orbit coupling, which would split Pb 6p.", "The remaining notes are on the crystal's structure and ground state.", "The ground state's band edges weren't searched for again with spin–orbit coupling, so its gap with that may be too wide. The ground state's two gaps alone don't show whether spin–orbit coupling has inverted the bands.", "With spin–orbit coupling a gap in r²SCAN+U is usually too narrow, unless the bands are inverted, so it needn't be nearer the real one than the gap without.", "r²SCAN+U can choose the wrong magnetic order, or give one to a crystal that really has none."], "caution": "The crystal's structure or ground state is in some doubt; see the notes after the results.", "values": {"filled_shells": {"Ag 4d": {"electrons_per_atom": 9.7, "centre_eV": -2.08, "lower_mark_eV": -4.1, "upper_mark_eV": -0.6}, "Pb 6s": {"electrons_per_atom": 1.8, "centre_eV": -5.62, "lower_mark_eV": -7.4, "upper_mark_eV": -1.1}, "Pb 6p": {"electrons_per_atom": 0.8, "centre_eV": -3.25, "lower_mark_eV": -4.8, "upper_mark_eV": -1.0}, "Pu 6d": {"electrons_per_atom": 1.7, "centre_eV": -4.19, "lower_mark_eV": -6.2, "upper_mark_eV": -2.2}, "Pu 5f": {"electrons_per_atom": 4.8, "centre_eV": -2.4, "lower_mark_eV": -4.0, "upper_mark_eV": -0.8}, "O 2p": {"electrons_per_atom": 4.5, "centre_eV": -2.95, "lower_mark_eV": -4.8, "upper_mark_eV": -0.9}}, "shares_within_0.3_eV_of_the_valence_band_top_percent": {"O 2p": 43, "Ag 4d": 39, "Pu 5f": 7, "Pu 6d": 2, "Pb 6p": 1, "Pb 6s": 1, "the rest": 6}, "shares_within_0.3_eV_of_the_conduction_band_bottom_percent": {"Pu 5f": 75, "O 2p": 17, "Ag 4d": 2, "Pb 6p": 2, "the rest": 4}, "shares_of_the_highest_filled_state_percent": {"O 2p": 47, "Ag 4d": 36, "Pu 5f": 7, "Pu 6d": 1, "Pb 6s": 1, "Pb 6p": 1, "the rest": 6}, "shares_of_the_lowest_empty_state_percent": {"Pu 5f": 67, "O 2p": 17, "Ag 4d": 5, "Pb 6p": 3, "the rest": 9}}, "structure": {"cell": {"a": 7.673, "b": 9.858, "c": 7.77, "beta": 113.19}, "sites": [["Ag", "4e", 0, 0.0061, 0.25], ["Pb", "4e", 0, 0.4565, 0.25], ["Pu", "4c", 0.25, 0.25, 0], ["O", "4e", 0, 0.6958, 0.25], ["O", "8f", 0.0981, 0.199, 0.1178], ["O", "8f", 0.218, 0.4516, 0.0665]], "relaxed_in": "r²SCAN+U (U = 1 eV on Pu)", "starting_structure": "a calculated one from the Alexandria database"}, "ground_state": {"method": "r²SCAN+U", "program": "dft", "energy_above_hull_meV_per_atom": 163, "magnetic_order": "antiferromagnetic"}, "notes_on_the_results": {"notes": ["The remaining notes are on the crystal's structure and ground state.", "The ground state's moments on plutonium are the spins alone, without the orbital moments that spin–orbit coupling brings. The real moments on plutonium, and their order, may be quite different, or they may vanish.", "The electrons with a U may settle in several states, and this is the lowest that a search found in this cell."]}, "run_times": {"this_property": ["r²SCAN+U single point with density of states (32 atoms, 48 k-points, 384-point k-mesh for the density of states, spin-polarised): 4.5 min on 16 vCPUs (Intel Xeon)."]}}